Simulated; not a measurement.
{"formula": "CaMg2Au2Ga2", "space_group": "R-3m", "property": "optical response and colour of a metal", "method": {"name": "r²SCAN", "program": "dft", "known_error": "In our tests on 21 metals, its reflectance near 633 nm missed the measured one by 4 percentage points in the median, but by 19 to 28 in copper, TiN and AuAl₂, and in an earlier test by 38 in VN."}, "notes": ["The spectrum is that of independent particles, without local fields or spin–orbit coupling. The free electrons' damping isn't calculated, but taken as 0.1 eV. The transitions between bands are smeared by 0.1 eV, and their lifetimes, which would smooth peaks and dips, are left out.", "A reflectance is a flat surface's at normal incidence, and the colour is that of its mirror reflection in daylight. They and ε are means over polarisations. The film is free-standing and has that mean ε, and the sunlight is AM1.5G. The sphere is far smaller than the wavelength, and a value for a range is a mean over photon energy. The dip is the lowest clear local minimum from 390 to 750 nm, and its place is only rough.", "r²SCAN puts the filled d bands of Au too high, so any transitions from them begin too low, in a true metal by some tenths of an eV.", "The lowest plasmon is taken as the first energy at which ε₁ rises through zero with an ε₂ under 2, or under 5 if that zero is sharp. The strongest peak of energy loss can lie far higher. Over 8 eV ε₁ often grazes zero, so the plasmon can be many eV wide, and another zero could have counted. Its energy hasn't been tested against measurement."], "values": {"unscreened_plasma_energy_of_free_electrons_eV": 5.74, "least_unscreened_plasma_energy_over_polarisations_eV": 5.01, "polarisation_of_plasmon_and_onset": "across c", "lowest_plasmon_eV": 12.51, "interband_onset_eV": null, "reflectance_percent": {"450 nm": 42, "550 nm": 45, "633 nm": 64, "650 nm": 66}, "permittivity_at_633_nm": {"ε1": -7.8, "ε2": 6.7}, "dip_in_reflectance": {"wavelength_nm": 510, "reflectance_percent": 40}, "interband_ε2": {"0.5 eV": 38, "0.75 eV": 45, "1 eV": 32, "1.25 eV": 22, "1.5 eV": 14, "2 eV": 6.1, "3 eV": 11, "5 eV": 5.8}, "plasmonic_quality_−ε1/ε2_at_633_nm": 1.2, "colour_CIELAB": {"L*": 75, "a*": 13, "b*": 8, "C*": 16}, "sunlight_absorbed_by_an_opaque_piece_percent": 34, "daylight_through_a_10_nm_film_percent": 50, "width_of_hyperbolic_range_eV": 0.0, "absorption_of_a_small_sphere_in_water_um2_per_um3": {"400 to 700 nm": 28, "700 to 1350 nm": 5.3}, "mean_interband_ε2_from_800_to_2500_nm": 30}, "structure": {"cell": {"a": 4.457, "c": 25.087}, "sites": [["Ca", "3a", 0, 0, 0], ["Mg", "6c", 0, 0, 0.1334], ["Au", "6c", 0, 0, 0.2457], ["Ga", "6c", 0, 0, 0.4108]], "relaxed_in": "r²SCAN", "starting_structure": "a calculated one from the Alexandria database"}, "ground_state": {"method": "r²SCAN", "program": "dft", "energy_above_hull_meV_per_atom": 33, "magnetic_order": "none"}, "notes_on_the_results": {"notes": ["The free electrons' plasma energy is 5.74 eV (6.1 across c and 5.0 along c). The plasmon is given for light polarised across c, where the crystal conducts best. That polarisation's ε₁ first rises through zero at 2.40 eV, but with an ε₂ of 7.8 that is too damped to count as a plasmon. The lowest zero that is sharp, or has little loss, is the plasmon at 12.51 eV.", "Up to 8 eV, the mean ε₂ of the transitions between bands has a local peak of 11 at 3.1 eV. For light polarised across c, the ε₂ of the transitions between bands is already over 1 at 0.3 eV, the lowest energy that is looked at, so no onset is given. A clear window, in which it stays under 1 just above the plasmon, is looked for only where the plasmon lies under 5 eV.", "At 633 nm, by axis, ε is −11 + 6.9i across c and −2.0 + 6.4i along c. Depending on the polarisation, it reflects 74% across c and 43% along c, a contrast of 31 points.", "Between 0.5 and 5 eV, a small sphere of it in water absorbs with its most prominent peak at 2.21 eV, where its cross-section for each volume is 38 μm² per μm³ and ε is −3.8 + 5.5i for the polarisation that absorbs most. By 5 eV that cross-section has risen further, to 87. The sphere's plasmon needs ε₁ near −3.5 and a small ε₂.", "From 3.06 eV to 5.09 eV, ε₁ is negative for one polarisation and positive for another, and that is the widest of several such stretches. But to count as hyperbolic it has to be larger in size than ε₂ in both, and no such range is 0.05 eV wide. Within that stretch it comes nearest at 3.96 eV, where ε is −4.4 + 8.8i across c and 2.2 + 5.9i along c."]}, "run_times": {"this_property": ["r²SCAN single point with independent-particle optics (7 atoms, 400 k-points, 95 bands, k·p interpolation between the k-points): 69 s on 4 vCPUs (AMD EPYC)."]}}